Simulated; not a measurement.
{"material": "amorphous P₀.₉Nb₀.₁O₂.₅ on monolayer MoSe₂", "family": "amorphous insulators on monolayer channels", "design": {"channel": "MoSe2", "host": "P", "guest": "Nb", "share": 0.1, "nitrogen": 0}, "what": "one periodic stack of amorphous P₀.₉Nb₀.₁O₂.₅ and monolayer MoSe₂, with two interfaces", "formula": "Mo12Nb4H8O99P34Se24", "method": "A stack is periodic, with one perfect trigonal prismatic sheet of 12 formula units between the two faces of a film of the insulator. The film was melted and quenched alone by the learned potential PET-MAD, with every mass set to 25 u, and four hydrogens on each face, which extra anions balance (two H₂O in an oxide). Restraints kept it within 21 Å, the anions apart, and each hydrogen on an anion near its face. That potential, with D3's dispersion, laid the sheet on the film and set the stack's height. Then r²SCAN+rVV10 relaxed its atoms for up to about eight steps at Γ, and r²SCAN at one other k-point lined up the sheet and the film's middle by the potentials at their atoms. The insulator's edges are medians over 6 cells of the glass alone, which PET-MAD quenched and r²SCAN relaxed. They are from PBE0 with 1/ε∞ of exact exchange, in one snapshot of PET-MAD's zero-point and 300 K vibrations. The sheet is cut from the 2H crystal, as r²SCAN+rVV10 relaxes that. Its edges are the free sheet's in HSE06, each moved as spin–orbit coupling moves r²SCAN's. The code is our DFT code, but for the crystal, the spin–orbit shifts and the glass's ε∞, which are VASP's.", "check_against_measurements": {"summary": "This method failed its check, against 20 barriers for holes by photoemission on MoS₂ and WS₂ of one or more layers. A change of insulator was 1.31 eV off (root mean square), where 0.5 was allowed and predicting no change gives 1.28. The values were 1.0 eV off, and the worst, one each of TiO₂ and ZnO, 2.5 eV. Three changes of channel on silica were 0.95 eV off, against 0.57. Six conduction edges by internal photoemission were from 0.4 eV too low to 1.4 eV too high. These figures are from before hydrogen was tethered to the anions in the melt. The channel's gap, which the barrier for electrons subtracts, is unchecked, as are the density, the permittivity and the bonds.", "properties": {}}, "caveats": ["The barriers rest on the dipoles of the film's faces, which the potential and the assumed amount of hydrogen set, and the standard errors leave that out. The potential feels no long-range field, and nothing keeps a film unpolarised. So a stack's barriers are for the film's middle, between faces whose own can differ by 2 eV. An insulator that is grown on a sheet may meet it quite differently, and its screening of the sheet's gap isn't included.", "A stack has a gap if r²SCAN gives it over 0.3 eV at its one k-point. The others are averaged in, and the mean is unsound if they are the majority.", "By our own rule, a cell is partly crystallised if its cations' strongest Bragg peak is over half a perfect crystal's. Glassy ones have 0.15 to 0.4 of it, and some lie between.", "The hybrid's gaps of these glasses can miss those of real films by about 2 eV either way. Silica's is 9.9 eV against a measured 8.9 (Afanas'ev and Stesmans, 2000).", "The quick quench leaves defects in some films, such as molecules of water, or silicon with under four anions."], "this_stack": {"electron_barrier_ev": 1.16, "hole_barrier_ev": 5.668, "r2scan_gap_at_one_k_point_ev": 0.584}, "mean_of_all_stacks": {"electron_barrier_ev": null, "hole_barrier_ev": null, "percent_with_a_gap": 6.25}, "partly_crystallised": false, "strongest_bragg_peak_of_the_cations": 0.213, "closest_pair_across_without_hydrogen": {"atoms": "Se–O", "angstrom": 3.04}, "hydrogens_on_no_anion": 0, "oxygens_with_two_or_more_hydrogens": 2, "quench_ps": 15.3, "structure_from_learned_potential": {"lattice_angstrom": [[11.46, 0.0, 0.0], [-5.73, 9.924, 0.0], [0.0, 0.0, 28.981]], "sites_fractional": [["Mo", 0.1633, 0.6888, 0.0635], ["Se", 0.8306, 0.3561, 0.0053], ["Se", 0.8288, 0.3561, 0.1187], ["Mo", 0.3302, 0.0224, 0.0625], ["Se", 0.9967, 0.6888, 0.0063], ["Se", 0.9957, 0.6876, 0.1206], ["Mo", 0.1629, 0.1887, 0.063], ["Se", 0.8311, 0.8558, 0.0072], ["Se", 0.8296, 0.855, 0.1204], ["Mo", 0.3292, 0.5224, 0.063], ["Se", 0.9962, 0.1887, 0.0059], ["Se", 0.9969, 0.1888, 0.12], ["Mo", 0.4966, 0.8555, 0.0625], ["Se", 0.1622, 0.5223, 0.0064], ["Se", 0.1628, 0.5221, 0.1207], ["Mo", 0.4962, 0.3553, 0.0622], ["Se", 0.1625, 0.0223, 0.006], ["Se", 0.1643, 0.0229, 0.1202], ["Mo", 0.6624, 0.6885, 0.0632], ["Se", 0.3286, 0.3555, 0.0056], ["Se", 0.3301, 0.3556, 0.1197], ["Mo", 0.8299, 0.0222, 0.0633], ["Se", 0.4961, 0.6881, 0.0057], ["Se", 0.4957, 0.6892, 0.1201], ["Mo", 0.663, 0.1886, 0.062], ["Se", 0.3293, 0.8548, 0.0055], ["Se", 0.3311, 0.8569, 0.1195], ["Mo", 0.829, 0.5223, 0.0625], ["Se", 0.4963, 0.1887, 0.0049], ["Se", 0.4973, 0.1893, 0.1194], ["Mo", 0.9972, 0.8554, 0.0636], ["Se", 0.6626, 0.523, 0.0053], ["Se", 0.662, 0.5211, 0.1197], ["Mo", 0.9964, 0.3555, 0.0631], ["Se", 0.664, 0.0217, 0.0053], ["Se", 0.6622, 0.0225, 0.1194], ["O", 0.3685, 0.2271, 0.2733], ["O", 0.8411, 0.2699, 0.2909], ["O", 0.8809, 0.7291, 0.8745], ["O", 0.1855, 0.7064, 0.8194], ["P", 0.7856, 0.3147, 0.4386], ["O", 0.1388, 0.2742, 0.7745], ["P", 0.3271, 0.7456, 0.5974], ["Nb", 0.5194, 0.933, 0.3051], ["O", 0.7191, 0.0256, 0.3079], ["O", 0.9538, 0.7566, 0.3423], ["O", 0.1446, 0.2932, 0.4159], ["O", 0.9842, 0.028, 0.39], ["O", 0.2133, 0.6276, 0.5709], ["O", 0.8207, 0.1772, 0.7337], ["O", 0.424, 0.8514, 0.7901], ["P", 0.0382, 0.8584, 0.8791], ["O", 0.9624, 0.5402, 0.6205], ["O", 0.2207, 0.0192, 0.5525], ["P", 0.3323, 0.7785, 0.832], ["P", 0.2914, 0.9228, 0.4495], ["O", 0.7699, 0.3776, 0.2324], ["O", 0.2271, 0.6215, 0.296], ["O", 0.8473, 0.9372, 0.5473], ["P", 0.357, 0.5495, 0.8714], ["P", 0.3135, 0.2388, 0.3242], ["O", 0.0248, 0.3976, 0.7422], ["P", 0.7036, 0.6711, 0.4348], ["O", 0.4971, 0.5625, 0.8771], ["O", 0.8237, 0.3822, 0.3943], ["O", 0.8456, 0.3143, 0.8027], ["O", 0.2597, 0.8627, 0.4982], ["O", 0.6123, 0.4033, 0.2828], ["O", 0.8024, 0.3917, 0.7248], ["O", 0.5351, 0.9039, 0.24], ["O", 0.833, 0.2138, 0.2061], ["O", 0.5308, 0.0345, 0.3689], ["O", 0.8525, 0.5197, 0.5259], ["P", 0.2268, 0.744, 0.2672], ["P", 0.9811, 0.6618, 0.3191], ["O", 0.2061, 0.9108, 0.6701], ["O", 0.5496, 0.1533, 0.2851], ["O", 0.1283, 0.8452, 0.9119], ["O", 0.7552, 0.166, 0.5333], ["O", 0.3987, 0.6689, 0.4463], ["P", 0.7569, 0.4901, 0.2584], ["O", 0.0297, 0.8661, 0.7295], ["O", 0.0755, 0.7139, 0.275], ["O", 0.8263, 0.9983, 0.46], ["P", 0.7166, 0.4746, 0.5034], ["P", 0.9133, 0.0272, 0.5095], ["O", 0.19, 0.1152, 0.3408], ["P", 0.7665, 0.0275, 0.7178], ["P", 0.894, 0.259, 0.5207], ["O", 0.1455, 0.5786, 0.4623], ["O", 0.9023, 0.3214, 0.4686], ["O", 0.2959, 0.441, 0.8304], ["O", 0.3881, 0.682, 0.8438], ["O", 0.0177, 0.9987, 0.478], ["P", 0.9238, 0.9591, 0.4338], ["P", 0.8822, 0.3301, 0.2399], ["P", 0.5096, 0.2533, 0.2948], ["O", 0.9079, 0.037, 0.7083], ["O", 0.5946, 0.438, 0.5285], ["P", 0.856, 0.151, 0.3139], ["O", 0.1039, 0.2709, 0.6913], ["O", 0.961, 0.826, 0.6435], ["O", 0.7262, 0.9451, 0.7658], ["O", 0.7668, 0.6016, 0.2319], ["O", 0.158, 0.1911, 0.8541], ["O", 0.3174, 0.871, 0.2947], ["P", 0.2134, 0.8898, 0.5496], ["P", 0.2502, 0.8091, 0.6881], ["O", 0.2519, 0.724, 0.6483], ["O", 0.2521, 0.599, 0.3814], ["P", 0.563, 0.0286, 0.4182], ["O", 0.9887, 0.3818, 0.5485], ["P", 0.7448, 0.9698, 0.819], ["O", 0.1153, 0.064, 0.6768], ["O", 0.8753, 0.116, 0.8232], ["O", 0.6296, 0.6004, 0.394], ["O", 0.0519, 0.6007, 0.351], ["O", 0.1525, 0.7162, 0.7238], ["P", 0.1467, 0.3716, 0.7326], ["P", 0.5331, 0.7909, 0.4677], ["O", 0.6308, 0.732, 0.4663], ["O", 0.6339, 0.9507, 0.8478], ["O", 0.9694, 0.1287, 0.6242], ["O", 0.6958, 0.3531, 0.4688], ["O", 0.9822, 0.1842, 0.5132], ["O", 0.0796, 0.759, 0.5555], ["O", 0.9711, 0.1423, 0.2923], ["O", 0.6716, 0.3693, 0.9136], ["O", 0.7971, 0.9888, 0.2166], ["O", 0.2582, 0.7386, 0.2188], ["O", 0.0171, 0.4466, 0.2363], ["O", 0.5562, 0.0893, 0.7601], ["O", 0.0522, 0.3428, 0.8418], ["P", 0.8645, 0.3256, 0.7473], ["O", 0.7557, 0.601, 0.468], ["P", 0.4228, 0.9709, 0.7587], ["O", 0.273, 0.4957, 0.7283], ["O", 0.2684, 0.5187, 0.911], ["O", 0.6644, 0.9698, 0.683], ["O", 0.4584, 0.7609, 0.6037], ["Nb", 0.0807, 0.7771, 0.7774], ["P", 0.1624, 0.3008, 0.8282], ["O", 0.3231, 0.8772, 0.5799], ["P", 0.0184, 0.1229, 0.6693], ["P", 0.0614, 0.903, 0.6779], ["O", 0.2892, 0.8023, 0.4196], ["O", 0.8908, 0.1836, 0.3649], ["P", 0.2592, 0.6549, 0.4322], ["P", 0.1513, 0.5466, 0.3403], ["O", 0.4891, 0.7873, 0.3303], ["O", 0.8034, 0.8724, 0.8315], ["P", 0.8929, 0.2549, 0.8428], ["O", 0.2925, 0.9637, 0.7714], ["O", 0.5181, 0.844, 0.5108], ["O", 0.8317, 0.2497, 0.887], ["O", 0.3604, 0.8726, 0.8737], ["O", 0.4547, 0.2588, 0.3453], ["O", 0.7018, 0.7789, 0.911], ["Nb", 0.0146, 0.5628, 0.5656], ["P", 0.8205, 0.8262, 0.8818], ["Nb", 0.0895, 0.2253, 0.3633], ["O", 0.3947, 0.8967, 0.7077], ["O", 0.8543, 0.5268, 0.3014], ["O", 0.8458, 0.8053, 0.4246], ["O", 0.9668, 0.9444, 0.8979], ["O", 0.6925, 0.1518, 0.435], ["O", 0.4527, 0.0233, 0.4511], ["O", 0.5792, 0.901, 0.4259], ["O", 0.2174, 0.9793, 0.4278], ["O", 0.0867, 0.8982, 0.8303], ["O", 0.0904, 0.4002, 0.3361], ["O", 0.9333, 0.6364, 0.7897], ["O", 0.2892, 0.3548, 0.3298], ["H", 0.4553, 0.8483, 0.2213], ["H", 0.8205, 0.1137, 0.2125], ["H", 0.8507, 0.9897, 0.2426], ["H", 0.7014, 0.9379, 0.2256], ["H", 0.2779, 0.8646, 0.8881], ["H", 0.7228, 0.3273, 0.904], ["H", 0.6523, 0.4014, 0.8856], ["H", 0.5666, 0.644, 0.8938]]}, "structure_after_r2scan": {"lattice_angstrom": [[11.46, 0.0, 0.0], [-5.73, 9.924, 0.0], [0.0, 0.0, 28.981]], "sites_fractional": [["Mo", 0.1698, 0.7157, 0.0631], ["Se", 0.8379, 0.3837, 0.0052], ["Se", 0.837, 0.3835, 0.1193], ["Mo", 0.3377, 0.0498, 0.0622], ["Se", 0.0027, 0.7147, 0.0057], ["Se", 0.003, 0.7154, 0.1205], ["Mo", 0.1711, 0.2159, 0.0618], ["Se", 0.8384, 0.8834, 0.0061], ["Se", 0.8376, 0.8821, 0.1194], ["Mo", 0.3362, 0.5494, 0.0623], ["Se", 0.004, 0.2165, 0.0046], ["Se", 0.0063, 0.2159, 0.1191], ["Mo", 0.5037, 0.8827, 0.062], ["Se", 0.1692, 0.5501, 0.0057], ["Se", 0.1702, 0.5488, 0.1203], ["Mo", 0.5039, 0.3831, 0.0619], ["Se", 0.1708, 0.0487, 0.0048], ["Se", 0.1716, 0.0501, 0.1197], ["Mo", 0.6698, 0.7156, 0.0624], ["Se", 0.3371, 0.3835, 0.0045], ["Se", 0.3371, 0.3825, 0.1192], ["Mo", 0.8377, 0.05, 0.0624], ["Se", 0.503, 0.7155, 0.0049], ["Se", 0.5032, 0.7162, 0.1197], ["Mo", 0.6704, 0.2163, 0.0621], ["Se", 0.3361, 0.8817, 0.0051], ["Se", 0.338, 0.8837, 0.1197], ["Mo", 0.836, 0.5496, 0.0626], ["Se", 0.5039, 0.216, 0.0047], ["Se", 0.5043, 0.2169, 0.1195], ["Mo", 0.005, 0.8826, 0.0627], ["Se", 0.6705, 0.5503, 0.0046], ["Se", 0.6688, 0.5489, 0.1196], ["Mo", 0.0041, 0.3828, 0.0626], ["Se", 0.6709, 0.0496, 0.0047], ["Se", 0.6698, 0.0493, 0.1191], ["O", 0.3648, 0.1996, 0.2718], ["O", 0.8373, 0.2526, 0.2919], ["O", 0.8839, 0.7246, 0.8732], ["O", 0.184, 0.7095, 0.8144], ["P", 0.775, 0.3019, 0.4399], ["O", 0.1351, 0.274, 0.7759], ["P", 0.334, 0.7504, 0.5961], ["Nb", 0.5169, 0.9189, 0.3074], ["O", 0.7163, 0.0109, 0.3134], ["O", 0.9478, 0.7237, 0.3546], ["O", 0.1449, 0.2737, 0.4141], ["O", 0.9787, 0.0089, 0.3871], ["O", 0.2206, 0.6279, 0.5709], ["O", 0.8285, 0.1794, 0.7366], ["O", 0.4241, 0.8549, 0.787], ["P", 0.0397, 0.8536, 0.8785], ["O", 0.9692, 0.5279, 0.6214], ["O", 0.2197, 0.0124, 0.5471], ["P", 0.3306, 0.7757, 0.8281], ["P", 0.2771, 0.8993, 0.4465], ["O", 0.7736, 0.3652, 0.2332], ["O", 0.229, 0.6185, 0.2984], ["O", 0.8506, 0.936, 0.5456], ["P", 0.3488, 0.5525, 0.871], ["P", 0.3128, 0.215, 0.3223], ["O", 0.0252, 0.4025, 0.7458], ["P", 0.6982, 0.66, 0.4387], ["O", 0.4861, 0.5644, 0.8807], ["O", 0.8033, 0.3596, 0.394], ["O", 0.8442, 0.3122, 0.8054], ["O", 0.235, 0.8379, 0.495], ["O", 0.6061, 0.3824, 0.2797], ["O", 0.7997, 0.3883, 0.7273], ["O", 0.5249, 0.8804, 0.2436], ["O", 0.8616, 0.2187, 0.2068], ["O", 0.5276, 0.0258, 0.3708], ["O", 0.8569, 0.512, 0.5272], ["P", 0.2214, 0.74, 0.2707], ["P", 0.9715, 0.6379, 0.3243], ["O", 0.2112, 0.9236, 0.667], ["O", 0.5528, 0.1348, 0.284], ["O", 0.1342, 0.8397, 0.9086], ["O", 0.7635, 0.1628, 0.535], ["O", 0.3997, 0.6535, 0.4429], ["P", 0.7537, 0.4757, 0.257], ["O", 0.0365, 0.8787, 0.7272], ["O", 0.0714, 0.7082, 0.2828], ["O", 0.827, 0.9932, 0.4578], ["P", 0.719, 0.4685, 0.5069], ["P", 0.9155, 0.023, 0.507], ["O", 0.1884, 0.0943, 0.34], ["P", 0.7687, 0.0304, 0.7193], ["P", 0.8999, 0.2555, 0.5197], ["O", 0.1491, 0.5613, 0.4648], ["O", 0.8974, 0.3134, 0.4677], ["O", 0.2924, 0.4312, 0.8341], ["O", 0.3807, 0.6729, 0.8356], ["O", 0.0164, 0.9895, 0.4756], ["P", 0.9201, 0.9477, 0.4318], ["P", 0.8901, 0.3249, 0.2422], ["P", 0.509, 0.2325, 0.2923], ["O", 0.9082, 0.0387, 0.7063], ["O", 0.5991, 0.4314, 0.5336], ["P", 0.8544, 0.1373, 0.3155], ["O", 0.0992, 0.2766, 0.6932], ["O", 0.9664, 0.8395, 0.6414], ["O", 0.7331, 0.9445, 0.766], ["O", 0.7629, 0.5867, 0.2307], ["O", 0.1485, 0.1787, 0.8535], ["O", 0.3169, 0.865, 0.2987], ["P", 0.2108, 0.8819, 0.5472], ["P", 0.2544, 0.8218, 0.6858], ["O", 0.2579, 0.739, 0.6453], ["O", 0.2406, 0.5707, 0.3822], ["P", 0.5542, 0.0161, 0.4203], ["O", 0.9991, 0.3793, 0.5459], ["P", 0.7448, 0.9642, 0.82], ["O", 0.1197, 0.0766, 0.6749], ["O", 0.8709, 0.1125, 0.825], ["O", 0.6183, 0.5821, 0.3999], ["O", 0.0352, 0.559, 0.3506], ["O", 0.1544, 0.7261, 0.7201], ["P", 0.1454, 0.3747, 0.7356], ["P", 0.5242, 0.7765, 0.4678], ["O", 0.6288, 0.7264, 0.4698], ["O", 0.6283, 0.9395, 0.8466], ["O", 0.9738, 0.1428, 0.6236], ["O", 0.6938, 0.3486, 0.4712], ["O", 0.9869, 0.1804, 0.5099], ["O", 0.0805, 0.7542, 0.5601], ["O", 0.9652, 0.1224, 0.2933], ["O", 0.6909, 0.4026, 0.9071], ["O", 0.782, 0.9824, 0.2155], ["O", 0.246, 0.7374, 0.2218], ["O", 0.0201, 0.4483, 0.2461], ["O", 0.5594, 0.095, 0.7598], ["O", 0.0483, 0.3372, 0.8446], ["P", 0.8645, 0.326, 0.7507], ["O", 0.7557, 0.5975, 0.4729], ["P", 0.4254, 0.9773, 0.7576], ["O", 0.2725, 0.4981, 0.7309], ["O", 0.2546, 0.5364, 0.9072], ["O", 0.6645, 0.9774, 0.6851], ["O", 0.4653, 0.7669, 0.6036], ["Nb", 0.0809, 0.7834, 0.7757], ["P", 0.1573, 0.2943, 0.8304], ["O", 0.3302, 0.8784, 0.5743], ["P", 0.0193, 0.1323, 0.6689], ["P", 0.0667, 0.9159, 0.6761], ["O", 0.2814, 0.78, 0.4183], ["O", 0.8973, 0.1775, 0.3659], ["P", 0.2555, 0.6339, 0.4316], ["P", 0.1482, 0.5257, 0.3384], ["O", 0.4821, 0.776, 0.3362], ["O", 0.8069, 0.8709, 0.8324], ["P", 0.8888, 0.2503, 0.846], ["O", 0.2957, 0.9717, 0.7696], ["O", 0.4944, 0.8223, 0.5101], ["O", 0.8247, 0.243, 0.8895], ["O", 0.3591, 0.863, 0.8713], ["O", 0.4544, 0.2375, 0.3432], ["O", 0.703, 0.7722, 0.9113], ["Nb", 0.0217, 0.5571, 0.5664], ["P", 0.8221, 0.8196, 0.8827], ["Nb", 0.0922, 0.2092, 0.3607], ["O", 0.3985, 0.9078, 0.7054], ["O", 0.8424, 0.515, 0.3027], ["O", 0.837, 0.7929, 0.4254], ["O", 0.9688, 0.9375, 0.8987], ["O", 0.6777, 0.1392, 0.4405], ["O", 0.4372, 0.0013, 0.4519], ["O", 0.5755, 0.8916, 0.4279], ["O", 0.2067, 0.9557, 0.4224], ["O", 0.0854, 0.8972, 0.8291], ["O", 0.1024, 0.3827, 0.3308], ["O", 0.9311, 0.6427, 0.7846], ["O", 0.2908, 0.3323, 0.328], ["H", 0.4528, 0.8273, 0.2218], ["H", 0.8223, 0.1066, 0.2118], ["H", 0.8348, 0.9693, 0.2389], ["H", 0.6856, 0.9316, 0.224], ["H", 0.2776, 0.8552, 0.8871], ["H", 0.7258, 0.3415, 0.905], ["H", 0.6206, 0.3707, 0.8844], ["H", 0.5567, 0.6434, 0.898]]}, "definitions": "The barrier for holes is the channel's valence edge less the insulator's, and that for electrons is the insulator's conduction edge less the channel's. By our own rule, the glass's valence edge passes over one filled level for every 20 anions, which in oxides usually puts it 0.2 to 0.7 eV under the highest, and with nitrogen can put it further. Its conduction edge passes over up to as many empty levels that are spread over fewer than ten atoms.", "notes_on_the_results": {"why_null": "Most of this design's stacks have no gap, so charge can cross their interfaces and pin the line-up. The mean barriers are left null, as are those of each stack with no gap."}, "run_times": ["r²SCAN and HSE06 on the channel in our DFT code, 2 runs (3 to 12 atoms): 10 to 58 s each on 16 vCPUs (AMD EPYC).", "melt, quench and vibrations of the glass with PET-MAD, 6 runs (105 atoms): 2,076 to 3,043 s each on 4 vCPUs (AMD EPYC).", "r²SCAN relaxation of the glass in our DFT code, 6 runs (105 atoms): 503 to 1,063 s each on 16 vCPUs (AMD EPYC, Intel Xeon).", "levels of the glass in our DFT code, once with HSE06 and twice with dielectric-dependent PBE0, 6 runs (105 atoms): 266 to 417 s each on 16 vCPUs (AMD EPYC, Intel Xeon).", "melt and quench of the film with PET-MAD, 16 runs (145 atoms): 1,840 to 4,997 s each on 4 vCPUs (AMD EPYC).", "relaxation of the sheet on the film with PET-MAD and D3, 16 runs (181 atoms): 551 to 871 s each on 4 vCPUs (AMD EPYC).", "r²SCAN+rVV10 relaxation of the stack in our DFT code, 16 runs (181 atoms): 89 to 230 s each on 16 vCPUs (AMD EPYC, Intel Xeon)."]}